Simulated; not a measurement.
{"formula": "EuPt4Ag", "space_group": "F-43m", "property": "optical response and colour of a metal", "method": {"name": "r²SCAN", "program": "dft", "known_error": "In our tests on 21 metals, its reflectance near 633 nm missed the measured one by 4 percentage points in the median, but by 19 to 28 in copper, TiN and AuAl₂, and in an earlier test by 38 in VN."}, "notes": ["The spectrum is that of independent particles, without local fields or spin–orbit coupling. The free electrons' damping isn't calculated, but taken as 0.1 eV. The transitions between bands are smeared by 0.1 eV, and their lifetimes, which would smooth peaks and dips, are left out.", "A reflectance is a flat surface's at normal incidence, and the colour is that of its mirror reflection in daylight. They and ε are means over polarisations. The film is free-standing and has that mean ε, and the sunlight is AM1.5G. The sphere is far smaller than the wavelength, and a value for a range is a mean over photon energy.", "These are the figures of the magnetic order that is given, and can change much with that order. The plasma energy and colour can be far off if the moments are false. r²SCAN misplaces the f levels of Eu, so the transitions from or to them are unreliable.", "The lowest plasmon is taken as the first energy at which ε₁ rises through zero with an ε₂ under 2, or under 5 if that zero is sharp.", "The remaining notes are on the crystal's structure and ground state.", "r²SCAN puts Eu's filled 4f levels too high, which narrows the gap of a compound of divalent Eu or closes it, and its volume can be 5% too small. It also binds trivalent Eu too weakly, by about 0.6 eV for each Eu atom beyond its usual error, in our test against measurement.", "r²SCAN can choose the wrong magnetic order in a metal."], "caution": "The crystal's structure or ground state is in some doubt; see the notes after the results.", "structure": {"cell": {"a": 7.585}, "sites": [["Eu", "4a", 0, 0, 0], ["Pt", "16e", 0.6247, 0.6247, 0.6247], ["Ag", "4c", 0.25, 0.25, 0.25]], "relaxed_in": "r²SCAN", "starting_structure": "a calculated one from the Alexandria database"}, "values": {"unscreened_plasma_energy_of_free_electrons_eV": 3.98, "lowest_plasmon_eV": null, "interband_onset_eV": null, "reflectance_percent": {"450 nm": 52, "550 nm": 55, "633 nm": 64, "650 nm": 65}, "permittivity_at_633_nm": {"ε1": -9.3, "ε2": 17}, "interband_ε2": {"0.5 eV": 94, "0.75 eV": 55, "1 eV": 34, "1.25 eV": 30, "1.5 eV": 30, "2 eV": 16, "3 eV": 12, "5 eV": 6.1}, "plasmonic_quality_−ε1/ε2_at_633_nm": 0.54, "colour_CIELAB": {"L*": 80, "a*": 4, "b*": 4, "C*": 6}, "sunlight_absorbed_by_an_opaque_piece_percent": 36, "daylight_through_a_10_nm_film_percent": 28, "absorption_of_a_small_sphere_in_water_um2_per_um3": {"400 to 700 nm": 18, "700 to 1350 nm": 4.4}, "mean_interband_ε2_from_800_to_2500_nm": 44}, "ground_state": {"method": "r²SCAN", "program": "dft", "energy_above_hull_meV_per_atom": 0, "magnetic_order": "ferromagnetic", "kind_of_order_is_decided_in_this_method": false}, "notes_on_the_results": {"notes": ["The mean ε₁ first rises through zero at 4.68 eV, but with an ε₂ of 6.2 that is too damped to count as a plasmon. The mean ε has no plasmon up to 24 eV.", "The mean ε₂ of the transitions between bands is already over 1 at 0.3 eV, the lowest energy that is looked at, so no onset is given.", "The absorption of a small sphere of it in water has no strong, clear peak between 0.5 and 5 eV, but rises to 67 μm² per μm³ by 5 eV. The sphere's plasmon needs ε₁ near −3.5 and a small ε₂.", "The remaining notes are on the crystal's structure and ground state.", "The magnetic order is undecided, since the lowest states are too close to rank with confidence."]}, "run_times": {"this_property": ["r²SCAN single point with independent-particle optics (6 atoms, 1,024 k-points, 65 empty bands, k·p interpolation between the k-points, spin-polarised): 23 min on 4 vCPUs (Intel Xeon)."]}}